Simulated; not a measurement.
{"formula": "ScPdAuAl", "space_group": "F-43m", "property": "Bader charges", "method": {"name": "r²SCAN, with Bader's analysis of the density", "program": "our DFT code", "known_error": "In our tests on over 100 crystals, our DFT code's and VASP's mean charges of an element differed by 0.01 e in the median, and by about 0.3 e at most, in perchlorates, where our DFT code's match a calculation with all the electrons."}, "notes": ["A Bader charge is not an oxidation state: in a salt it's usually smaller, and in an alloy it also counts how the atoms share the space.", "Our own script averages the atoms' charges, and gives any maximum of the density on a bond between two like atoms of a non-metal or metalloid to those atoms.", "Electrons between the atoms, as in an electride, count as an atom's unless the density has a maximum there.", "The values leave out spin–orbit coupling."], "values": {"mean_charges_e": {"Sc": 1.65, "Pd": -1.24, "Au": -1.75, "Al": 1.33}, "mean_basin_volumes_Å3": {"Sc": 10.0, "Pd": 21.6, "Au": 25.4, "Al": 9.8}}, "structure": {"cell": {"a": 6.445}, "sites": [["Sc", "4a", 0, 0, 0], ["Pd", "4c", 0.25, 0.25, 0.25], ["Au", "4d", 0.75, 0.75, 0.75], ["Al", "4b", 0.5, 0.5, 0.5]], "relaxed_in": "r²SCAN", "starting_structure": "a calculated one from the Open Quantum Materials Database"}, "ground_state": {"method": "r²SCAN", "program": "our DFT code", "energy_above_hull_meV_per_atom": 60, "magnetic_order": "none"}, "run_times": {"this_property": ["Our DFT code, r²SCAN single point with Bader charges (4 atoms, 15×15×15 k-mesh): 14 s on 4 vCPUs (AMD EPYC)."]}}